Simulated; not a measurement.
{"formula": "HfPdAl", "space_group": "P-62m", "property": "relaxed structure and formation energy", "method": {"name": "r²SCAN", "program": "dft", "known_error": "On alloys and other crystals with few anions or none in our tests, it missed measured formation enthalpies by 0.05 eV per atom and volumes by 1.5% on average. Its competing phases and elements may have used any of our builds. Put on one zero, their energies agreed within 0.13 meV per atom in nine of ten, but about one magnetic run in fifty ended in another state."}, "notes": ["A learned potential took the relaxation's first steps, and DFT finished it. No distortion of lower symmetry was looked for, except any that an order of spins or orbitals brings, so the crystal may be unstable against one.", "The values with spin–orbit coupling rest on a further run, with no atom moved. All the others leave it out.", "The hull is built from a list of measured and predicted phases of these elements, in the same method. Most of those were relaxed by a learned potential and then loosely by DFT, which in a few left the potential's cell as it was.", "In our tests the cohesive energies of 22 transition metals missed by 0.4 eV per atom on average, and a compound carries its elements' errors in proportion.", "The states at the Fermi level are averaged over about 0.1 eV.", "A label such as Pd1 counts that element's sites, in the structure's order.", "The formation energy is relative to hcp Hf, fcc Pd (ferromagnetic in r²SCAN, unlike the real metal; the moments lower that metal by about 10 meV per Pd atom) and fcc Al."], "structure": {"cell": {"a": 7.167, "c": 3.502}, "sites": [["Hf", "3f", 0.402, 0, 0], ["Pd", "1a", 0, 0, 0], ["Pd", "2d", "1/3", "2/3", 0.5], ["Al", "3g", 0.7414, 0, 0.5]], "relaxed_in": "r²SCAN", "before_relaxation": {"source": "a calculated one from the Alexandria database", "space_group": "P-62m", "cell": {"a": 7.22, "c": 3.497}, "sites": [["Hf", "3f", 0.3994, 0, 0], ["Pd", "1a", 0, 0, 0], ["Pd", "2d", "1/3", "2/3", 0.5], ["Al", "3g", 0.7392, 0, 0.5]]}}, "values": {"formation_energy_eV_per_atom": -0.765, "energy_above_hull_meV_per_atom": 0, "cohesive_energy_eV_per_atom": 5.45, "band_gap_eV": 0.0, "states_at_fermi_level_per_eV_per_atom": 0.25, "unenhanced_sommerfeld_coefficient_mJ_per_K2_per_mol_of_atoms": 0.6, "density_g_per_cm3": 9.97, "volume_Å3_per_atom": 17.31, "magnetic_order": "none", "formation_energy_with_spin_orbit_eV_per_atom": -0.766, "band_gap_with_spin_orbit_eV": 0.0, "states_at_fermi_level_with_spin_orbit_per_eV_per_atom": 0.26, "dimensions_of_bonding": 3, "is_polar": false, "nearest_neighbours_Å": {"Pd–Al": 2.55, "Hf–Pd": 2.8}, "neighbours": {"Hf": "5 Pd (4 at 2.80 and 1 at 2.88 Å), 6 Al (2 at 3.00 and 4 at 3.08 Å) and 2 Hf at 3.50 Å", "Pd1": "6 Al at 2.55 Å and 3 Hf at 2.88 Å", "Pd2": "3 Al at 2.70 Å and 6 Hf at 2.80 Å", "Al": "4 Pd (2 at 2.55 and 2 at 2.70 Å) and 6 Hf (2 at 3.00 and 4 at 3.08 Å)"}, "shortest_distances_of_other_pairs_Å": {"Al–Al": 3.21, "Pd–Pd": 3.5}, "lowest_mixture_of_other_formulas": [{"formula": "Hf3Pd3Al2", "space_group": "P6_3/mcm", "share_of_atoms": 0.667, "formation_energy_eV_per_atom": -0.743, "structure_is_from": "Alexandria"}, {"formula": "Hf2PdAl3", "space_group": "P6_3/mmc", "share_of_atoms": 0.25, "formation_energy_eV_per_atom": -0.683, "structure_is_from": "the Materials Project"}, {"formula": "PdAl", "space_group": "P2_13", "share_of_atoms": 0.083, "formation_energy_eV_per_atom": -0.926, "structure_is_from": "the Materials Project"}], "energy_above_that_mixture_meV_per_atom": -22}, "notes_on_the_results": {"notes": ["Another structure of this formula, one built by analogy with a form of HfPtAl, in space group P-62c, lies 4 meV per atom below the crystal, which counts as a tie, and has nearly the same volume.", "The relaxed crystal is itself among the listed phases, one built by analogy with a form of HfPtAl.", "No lower state came from starting with parallel spins."]}, "run_times": {"relaxation_and_ground_state": ["The learned potential PET-MAD, first guess at the structure, which DFT may not use (9 atoms): 8 s on 4 vCPUs (Intel Xeon).", "r²SCAN single point, 5 runs (9 atoms): from 10 s (250 k-points, light settings) to 25 s (686 k-points) on 4 vCPUs (AMD EPYC), summing to 83 s.", "r²SCAN relaxation (9 atoms, 275 k-points, 6 steps): 27 s on 4 vCPUs (AMD EPYC).", "r²SCAN single point with band energies (9 atoms, 396 k-points, bands at 140 k-points): 12 s on 16 vCPUs (AMD EPYC).", "r²SCAN single point with density of states (9 atoms, 128 k-points, 1,024-point k-mesh for the density of states): 20 s on 4 vCPUs (AMD EPYC).", "r²SCAN+SOC single point with density of states (9 atoms, 128 k-points, 1,024-point k-mesh for the density of states): 28 s on 16 vCPUs (AMD EPYC).", "Together these used 20 vCPU-minutes."]}}